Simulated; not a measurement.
{"formula": "Ca2ZnP", "space_group": "Amm2", "property": "relaxed structure and formation energy", "method": {"name": "r²SCAN", "program": "dft", "known_error": "On compounds other than oxides and halides in our tests, it missed measured formation enthalpies by 0.06 eV per atom and volumes by 1.6% on average. Its competing phases and elements may have used any of our builds. Put on one zero, their energies agreed within 0.13 meV per atom in nine of ten, but about one magnetic run in fifty ended in another state."}, "notes": ["A learned potential took the relaxation's first steps, and DFT finished it. No distortion of lower symmetry was looked for, except any that an order of spins or orbitals brings, so the crystal may be unstable against one.", "The hull is built from a list of measured and predicted phases of these elements, in the same method. Most of those were relaxed by a learned potential and then loosely by DFT, which in a few left the potential's cell as it was.", "The states at the Fermi level are averaged over about 0.1 eV.", "A label such as Ca1 counts that element's sites, in the structure's order.", "The formation energy is relative to fcc Ca, hcp Zn and black P (measured enthalpies usually start from red P or else from white P, which lies higher).", "Our list of phases has no other structure of this formula, so none was compared."], "structure": {"cell": {"a": 4.058, "b": 4.25, "c": 10.843}, "sites": [["Ca", "2a", 0, 0, 0], ["Ca", "2b", 0.5, 0, 0.2788], ["Zn", "2a", 0, 0, 0.708], ["P", "2b", 0.5, 0, 0.5633]], "relaxed_in": "r²SCAN", "before_relaxation": {"source": "a calculated one from the Alexandria database", "space_group": "Amm2", "cell": {"a": 4.075, "b": 4.266, "c": 10.902}, "sites": [["Ca", "2a", 0, 0, 0], ["Ca", "2b", 0.5, 0, 0.2799], ["Zn", "2a", 0, 0, 0.7086], ["P", "2b", 0.5, 0, 0.5625]]}}, "values": {"formation_energy_eV_per_atom": -0.845, "energy_above_hull_meV_per_atom": 108, "cohesive_energy_eV_per_atom": 3.1, "band_gap_eV": 0.0, "states_at_fermi_level_per_eV_per_atom": 0.23, "unenhanced_sommerfeld_coefficient_mJ_per_K2_per_mol_of_atoms": 0.53, "density_g_per_cm3": 3.13, "volume_Å3_per_atom": 23.38, "magnetic_order": "none", "dimensions_of_bonding": 3, "is_polar": true, "nearest_neighbours_Å": {"Zn–P": 2.57, "Ca–P": 3.02, "Ca–Zn": 3.04}, "neighbours": {"Ca1": "4 P at 3.02 Å, 3 Zn (2 at 3.10 and 1 at 3.17 Å) and 6 Ca (2 at 3.64 and 4 at 3.79 Å)", "Ca2": "4 Zn at 3.04 Å, 3 P (1 at 3.08 and 2 at 3.16 Å) and 6 Ca (2 at 3.64 and 4 at 3.79 Å)", "Zn": "2 P at 2.57 Å (105° apart) and 7 Ca (4 at 3.04, 2 at 3.10 and 1 at 3.17 Å)", "P": "2 Zn at 2.57 Å (105° apart) and 7 Ca (4 at 3.02, 1 at 3.08 and 2 at 3.16 Å)"}, "lowest_mixture_of_other_formulas": [{"formula": "Ca3P2", "space_group": "C2/m", "share_of_atoms": 0.625, "formation_energy_eV_per_atom": -1.334, "structure_is_from": "OQMD"}, {"formula": "CaZn2", "space_group": "Imma", "share_of_atoms": 0.375, "formation_energy_eV_per_atom": -0.318, "structure_is_from": "the Materials Project"}], "energy_above_that_mixture_meV_per_atom": 108}, "notes_on_the_results": {"notes": ["Through its 4 P, Ca1 shares edges with 6 Ca, and corners with 12 Ca (Ca–P–Ca 77 to 154°). Through its 3 P, Ca2 shares edges with 2 Ca, and corners with 14 Ca (Ca–P–Ca 77 to 138°). That count leaves out Zn.", "No moments survive from a start with parallel spins."]}, "run_times": {"relaxation_and_ground_state": ["The learned potential PET-MAD, first guess at the structure, which DFT may not use (4 atoms): 11 s on 4 vCPUs (Intel Xeon).", "r²SCAN single point, 3 runs (4 atoms): from 8 s (420 k-points, light settings) to 12 s (420 k-points, spin-polarised, light settings) on 4 vCPUs (Intel Xeon), summing to 29 s.", "r²SCAN relaxation (4 atoms, 400 k-points, 5 steps): 14 s on 4 vCPUs (Intel Xeon).", "r²SCAN relaxation (4 atoms, 2,304 k-points, 5 steps): 19 s on 16 vCPUs (Intel Xeon).", "r²SCAN single point with band energies (4 atoms, 480 k-points, bands at 369 k-points): 20 s on 4 vCPUs (Intel Xeon).", "Together these used 10 vCPU-minutes."]}}